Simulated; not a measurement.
{"formula": "CeSiO4", "space_group": "I4_1/amd", "property": "relaxed structure and formation energy", "method": {"name": "r²SCAN", "program": "dft", "known_error": "On oxides and halides in our tests, it missed measured formation enthalpies by 0.07 eV per atom and volumes by 1% on average."}, "notes": ["A learned potential took the relaxation's first steps, and DFT finished it. No distortion of lower symmetry was looked for, except any that an order of spins or orbitals brings, so the crystal may be unstable against one.", "The hull is built from a list of measured and predicted phases of these elements, in the same method. Most of those were relaxed by a learned potential and then loosely by DFT, which in a few left the potential's cell as it was.", "The formation energy is relative to fcc Ce, diamond Si and O₂ molecules.", "Our list of phases has no other structure of this formula, so none was compared.", "The gap in r²SCAN is typically 20 to 30% too narrow, by our tests."], "structure": {"origin_choice": 2, "cell": {"a": 6.996, "c": 6.234}, "sites": [["Ce", "4a", 0, 0.75, 0.125], ["Si", "4b", 0, 0.25, 0.375], ["O", "16h", 0, 0.0712, 0.2066]], "relaxed_in": "r²SCAN", "before_relaxation": {"source": "a measured one from the Crystallography Open Database", "space_group": "I4_1/amd", "origin_choice": 2, "cell": {"a": 6.956, "c": 6.195}, "sites": [["Ce", "4a", 0, 0.75, 0.125], ["Si", "4b", 0, 0.25, 0.375], ["O", "16h", 0, 0.0702, 0.1989]]}}, "values": {"formation_energy_eV_per_atom": -3.347, "energy_above_hull_meV_per_atom": 22, "cohesive_energy_eV_per_atom": 6.68, "band_gap_eV": 1.85, "gap_is_direct": false, "least_direct_gap_eV": 1.87, "density_g_per_cm3": 5.06, "volume_Å3_per_atom": 12.71, "magnetic_order": "none", "dimensions_of_bonding": 3, "is_polar": false, "nearest_neighbours_Å": {"Si–O": 1.63, "Ce–O": 2.3}, "neighbours": {"Ce": "8 O (4 at 2.30 and 4 at 2.42 Å) [distorted CeO₈ triangular dodecahedron]", "Si": "4 O at 1.63 Å [SiO₄ tetrahedron, angles 100 to 114°]", "O": "1 Si at 1.63 Å and 2 Ce at 2.30 and 2.42 Å"}, "shortest_distances_of_other_pairs_Å": {"Ce–Si": 3.12, "Ce–Ce": 3.83, "Si–Si": 3.83}, "lowest_mixture_of_other_formulas": [{"formula": "CeO2", "space_group": "Fm-3m", "share_of_atoms": 0.5, "formation_energy_eV_per_atom": -3.718, "structure_is_from": "the Materials Project"}, {"formula": "SiO2", "space_group": "P3_221", "share_of_atoms": 0.5, "formation_energy_eV_per_atom": -3.021, "structure_is_from": "the Materials Project"}], "energy_above_that_mixture_meV_per_atom": 22}, "measured": ["Measured at an unlisted temperature: a = 6.956 Å and c = 6.195 Å (Skakle et al., Powder Diffraction, 2000; COD 9012497). The relaxed volume is 1.8% larger. In the measured cell, the relaxed fractional coordinates put every atom within 0.05 Å of its measured place.", "The measured enthalpy of formation is −3.406 eV per atom, at 298 K, by oxide melt solution calorimetry, taken here to be of the form with space group I4_1/amd (Strzelecki et al., Inorganic Chemistry, 2020).", "The measured bulk modulus is 171 GPa, by high-pressure x-ray diffraction, on a powder (Strzelecki et al., The Journal of Physical Chemistry C, 2023).", "The measured mean linear thermal expansion is 4.83 × 10⁻⁶/K, from 298 to 1,133 K, by x-ray diffraction, on a powder (Strzelecki et al., Inorganic Chemistry, 2021).", "The measured linear thermal expansion is 5.89 × 10⁻⁶/K, along c, from 298 to 1,158 K, by synchrotron x-ray diffraction, on a powder (Strzelecki et al., Inorganic Chemistry, 2021). Expansion usually quickens as a crystal warms, so a value that takes in higher temperatures tends to lie above the one at 300 K.", "The measured linear thermal expansion is 4.21 × 10⁻⁶/K, in the basal plane, from 298 to 1,158 K, by synchrotron x-ray diffraction, on a powder (Strzelecki et al., Inorganic Chemistry, 2021). Expansion usually quickens as a crystal warms, so a value that takes in higher temperatures tends to lie above the one at 300 K.", "A measured enthalpy of formation is usually for about 298 K, and from the elements in their standard states. It includes zero-point motion and the heat that the compound and its elements take up from 0 K, which a calculated formation energy leaves out.", "Measured: formation enthalpy -1972 kJ/mol (powder, 298 K, oxide melt solution calorimetry).", "Measured: formation enthalpy -1972 kJ/mol, or -3.406 eV/atom (powder, 298 K, oxide melt solution calorimetry).", "Measured: volume 12.49 Å³/atom (diffraction)."], "notes_on_the_results": {"notes": ["Through its 8 O, Ce shares edges with 4 Ce and 2 Si, and corners with 4 Si. Through its 4 O, Si shares edges with 2 Ce, and corners with 4 Ce.", "The relaxed crystal is itself among the listed phases, one from the Materials Project, and the Materials Project or the COD lists a sample in its space group.", "No moments survive from a start with parallel spins.", "The band gap is indirect, from a point near k = (0, 0, 0.2) to the zone-boundary point k = (1, 0, 0). The least direct gap lies at a point near k = (0, 0, 0.2). Here k is in the reciprocal axes of the conventional cell."]}, "run_times": {"relaxation_and_ground_state": ["r²SCAN single point, 2 runs (12 atoms): 15 s (256 k-points) and 16 s (4×4×4 k-mesh, spin-polarised) on 4 vCPUs (AMD EPYC).", "r²SCAN relaxation (12 atoms, 4×4×4 k-mesh, 8 steps): 31 s on 4 vCPUs (AMD EPYC).", "r²SCAN single point with band energies, 3 runs (12 atoms, 4×4×4 k-mesh): from 8 s (bands at 10 k-points) to 25 s (bands at 60 k-points) on 4 vCPUs, summing to 44 s.", "Together these used 7.1 vCPU-minutes."]}}